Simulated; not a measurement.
{"film": "amorphous Ga–Zn oxide (Ga:Zn = 5:1)", "defect": "one added H", "method": "Plane-wave PAW DFT in VASP 6.6.1, with the potentials In_d, Ga_d_GW, Zn, O and H, at 450 eV, in a periodic amorphous cell of about 72 metal atoms, made self-consistent at the one k-point (¼, ¼, ¼). Each run begins with a rough one in PBEsol, which in a charged cell gives a BRMIX warning, as it starts from neutral atoms. Every run is a single point at a structure that r²SCAN relaxed in our DFT code, in a cell that a learned potential had quenched. A defect's structure is a minimum from a search about one site. It needn't be the lowest there, nor its charge the stable one. The cell has one defect for about 100 O, and a uniform background cancels any charge. Its O are matched to the perfect film's by the least movement, which also names any vacant site, and a distance from the defect is from the nearest of that site and its H. r²SCAN and LAK are meta-GGAs, and HSE06 is a screened hybrid. A shift is a core electron's binding energy, as XPS sees it, less its element's mean in the perfect cell. An initial-state shift has no hole, and is that of the depth of r²SCAN's 1s level, for the metals too. A shift with the hole comes from the cost in total energy of taking an electron from one atom's O 1s, In 3d, Ga 2p or Zn 2p shell and out of the cell, while the valence electrons relax, without spin, and the atoms and the other core electrons are held. That cost less the 1s level's depth is set against its mean over eight O, or two atoms of that metal, drawn at random from the perfect cell, and the difference is added to the initial-state shift. A defect's cell is aligned with the perfect one on the levels of the half of the atoms that lie furthest from the defect. The atoms described are any hydroxyl's O, the nearest metal to any H on metal and, where electrons are trapped, the nearby metal or pair of metals whose spheres gain most s electrons in r²SCAN. Beside an H, those must also match the metals that hold the electrons in our DFT code. If that leaves no O or no metal, the most changed one is added, which is that within 4 Å whose 1s level the defect moves most, up or down. In, Ga and Zn count as bonded to O within 2.65, 2.35 and 2.5 Å, and to H within 2.45, 2.2 and 2.25, and H to O within 1.3.", "film's_making": "The film is modelled by 8 cubic, periodic and stoichiometric cells of 174 atoms, with no surface and no hydrogen of their own. A learned potential cooled each from a melt, at 10 K/ps from 1,900 to 700 K, at no pressure. r²SCAN relaxed the cells to zero pressure, though a cube keeps a shear stress of about 1 GPa, and aged them: it put a vacancy (neutral, and +2) or a proton at each O, or a hydride beside each metal atom, relaxed, undid that and relaxed again, and kept any form that was over 0.04 eV lower with no O–O or metal–metal bond. A wider search can still find lower ones. A sputtered or ALD film isn't made so, and its structure may differ.", "known_errors": "An initial-state shift can have the wrong sign beside a defect: in our first 450 or so defects, r²SCAN's hole added 0.4 to 1.0 eV at a hydroxyl, and took 0.3 to 1.0 eV from a metal with trapped electrons, 0.2 ± 0.1 from a hydride's metal and 0.1 ± 0.2 from an O beside a vacancy. Beside a charged defect that was alone, with no free carriers, the shifts would be roughly 0.2 eV higher for each positive charge and lower for each negative one, which can be 100% of them, and that isn't added. The few drawn atoms leave the zero of the shifts with a hole unsure by about 0.04 eV, or 8% of a shift of 0.5 eV. In five defects' cells, a cutoff of 600 eV or four k-points moved r²SCAN's shifts by at most 0.01 eV, or 2% of their mean size. Between gases, such shifts were within about 5% of those of PySCF with all electrons, though each metal had only two or three gases. No larger cell was tried, and no second code has repeated a film.", "lab_check": "Against hydroxyls' measured O 1s shifts in eight crystalline hydroxides and oxyhydroxides, r²SCAN's were 14% (0.16 eV) off on average, mostly too small, which passes our bar of 25%. LAK's and HSE06's were 12% off. In amorphous InGaZnO₄, ZnGa₂O₄ and ZnAl₂O₄, seven separations of O 1s from a metal's line, less the same in that metal's own oxide, were 92% (0.23 eV) off in r²SCAN, which misses that bar, though the sources themselves scatter by 0.1 to 0.3 eV. The shifts of metal–metal bonds in GaSe and InSe had the right sign and were 33% too small, but are too few for a test. No shift at a vacancy or a hydride was checked.", "series": "XPS shifts: added H atoms in amorphous Ga–Zn oxide (Ga:Zn = 5:1)", "cell": {"name": "cell 7, site 93", "atoms_with_no_defect": "Ga60 Zn12 O102", "side_Å": 12.86, "film's_density_g/cm³": 5.2}, "charge": "−1", "hydrogen_is": "a hydroxyl", "atoms_within_4_Å_of_the_defect_or_described_below,_by_their_numbers_in_this_cell,_xyz_in_Å": "H 174: 0.00 0.00 0.00; O 121: 0.20 0.95 -0.03; O 79: -0.69 -1.69 -0.88; O 113: 1.11 -1.38 1.44; Ga 8: 1.63 1.23 -1.35; Ga 45: -1.01 -0.45 -2.27; Ga 59: -1.31 2.16 -0.34; Ga 18: -0.01 -0.53 2.64; O 173: -2.13 0.85 -1.46; O 153: -1.80 -0.93 1.91; O 124: 0.39 0.70 -2.69; Ga 17: -1.61 -2.32 0.64; Zn 69: 2.81 -0.88 0.69; O 114: 2.84 -0.20 -1.16; O 73: -2.32 1.89 1.24; O 93: 2.45 2.29 0.01; Zn 67: 0.50 -3.22 -1.10; O 130: -0.29 3.60 0.21; Ga 22: -3.10 0.40 1.92; Ga 55: 0.58 1.73 3.46; Ga 46: 1.37 3.57 0.87; O 164: -0.66 -3.54 1.61", "about_this_form": ["Its H is bonded as at charge +1, and metals nearby trap the two further electrons. Except in Ga-rich films with no In, such forms nearly always lie over their site's form at +1 in HSE06, even with the Fermi level at the conduction edge.", "The film doesn't go back once this defect is undone, so its changes include a lasting rearrangement."], "atoms": [{"line": "O 1s of atom 121", "is": "a hydroxyl's O", "neighbours_(and_how_many_O_each_metal_has)": "Ga at 1.96 Å (5 O), Ga at 1.97 Å (5 O); H at 0.974 Å", "from_the_defect_Å": 0.97, "in_the_perfect_film": "Ga at 1.77 Å (4 O), Ga at 1.80 Å (4 O)", "moved_from_there_Å": 2.78, "initial-state_shift_in_r²SCAN_eV": 0.41, "of_which_the_change_from_the_perfect_film_eV": 0.99, "shift_with_the_hole_eV": {"r²SCAN": 0.93, "LAK": 1.07, "HSE06": 0.96}}, {"line": "Ga 2p of atom 55", "is": "a metal with a share of the trapped electrons", "neighbours": "O at 1.86, 1.90 and 1.94 Å; nearest metal Ga at 2.48 Å", "from_the_defect_Å": 3.92, "in_the_perfect_film": "O at 1.77, 1.82, 1.86 and 1.88 Å; nearest metal Ga at 3.09 Å", "moved_from_there_Å": 0.27, "s_electrons_gained_in_r²SCAN": 0.09, "initial-state_shift_in_r²SCAN_eV": 0.14, "of_which_the_change_from_the_perfect_film_eV": 0.29, "shift_with_the_hole_eV": {"r²SCAN": -0.17, "LAK": -0.22, "HSE06": -0.19}}, {"line": "Ga 2p of atom 18", "is": "a metal with a share of the trapped electrons", "neighbours": "O at 1.84, 1.91 and 1.97 Å; nearest metal Ga at 2.48 Å", "from_the_defect_Å": 2.69, "in_the_perfect_film": "O at 1.80, 1.82, 1.87 and 1.93 Å; nearest metal Ga at 3.00 Å", "moved_from_there_Å": 0.42, "s_electrons_gained_in_r²SCAN": 0.08, "initial-state_shift_in_r²SCAN_eV": 0.1, "of_which_the_change_from_the_perfect_film_eV": 0.34, "shift_with_the_hole_eV": {"r²SCAN": -0.23, "LAK": -0.29, "HSE06": -0.26}}], "other_atoms_within_4_Å": {"columns": "the atom (and its neighbours), its distance from the defect in Å, its initial-state shift in r²SCAN, and the change in that from the perfect film, in eV", "rows": ["O 79 (Ga2Zn) 2.02 0.41 0.12", "O 113 (GaZn2) 2.28 -0.58 -0.16", "Ga 8 (5 O, was 4 O) 2.45 -0.27 -0.40", "Ga 45 (4 O) 2.52 0.25 0.04", "Ga 59 (5 O) 2.55 -0.14 -0.01", "O 173 (Ga3) 2.72 0.52 0.40", "O 153 (Ga3) 2.78 0.83 0.11", "O 124 (Ga3) 2.80 -0.46 -0.73", "Ga 17 (4 O) 2.89 0.15 0.12", "Zn 69 (4 O) 3.02 0.05 -0.10", "O 114 (Ga2Zn) 3.07 0.14 -0.31", "O 73 (Ga3) 3.24 0.09 0.23", "O 93 (Ga3) 3.36 0.01 -0.49", "Zn 67 (4 O) 3.44 0.24 0.04", "O 130 (Ga3) 3.61 -0.57 0.04", "Ga 22 (4 O) 3.67 0.46 0.11", "Ga 46 (4 O) 3.93 -0.27 -0.09", "O 164 (Ga2Zn) 3.94 -0.38 -0.09"]}, "initial-state_shifts_in_r²SCAN_of_the_cell's_101_O_other_than_a_hydroxyl's": {"mean_change_from_the_perfect_film_of_the_10_within_4_Å_eV": -0.09, "greatest_eV": {"here": 1.16, "at_the_same_sites_in_the_perfect_film": 0.88}, "number_over_+0.8_eV": {"here": 4, "at_the_same_sites_in_the_perfect_film": 3}}, "rough_addition_to_the_shifts_beside_the_defect_if_it_were_alone,_with_no_background_or_free_carriers,_as_a_point_charge_in_the_film's_calculated_static_permittivity_eV": -0.24, "mean_seconds_for_one_hole_on_16_vCPUs,_with_the_last_two_starting_from_r²SCAN's_orbitals": {"the start in PBEsol": 293, "r²SCAN": 402, "LAK": 374, "HSE06": 3421}, "run_times": ["r²SCAN ground state, with core levels and field gradients, in VASP, 2 runs (174 to 175 atoms): 557 to 826 s each on 16 vCPUs (AMD EPYC).", "single points with a core hole in r²SCAN, then LAK, then HSE06, in VASP, 3 runs (175 atoms): 3,944 to 5,469 s each on 16 vCPUs (AMD EPYC, Intel Xeon).", "LAK ground state, with core levels and field gradients, in VASP (175 atoms): 528 s on 16 vCPUs (AMD EPYC).", "HSE06 ground state, with core levels and field gradients, in VASP (175 atoms): 4,577 s on 16 vCPUs (AMD EPYC)."]}